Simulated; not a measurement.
{"formula": "MnTi3(PO4)6", "space_group": "R3", "property": "relaxed structure and formation energy", "method": {"name": "r²SCAN+U (U = 1.7 eV on Mn and 1.4 eV on Ti)", "program": "dft", "known_error": "On oxides and halides with a U in our tests, it missed measured formation enthalpies by 0.03 eV per atom and volumes by 1% on average. Its competing phases and elements may have used any of our builds. Put on one zero, their energies agreed within 0.13 meV per atom in nine of ten, but about one magnetic run in fifty ended in another state."}, "notes": ["A learned potential took the relaxation's first steps, and DFT finished it. No distortion of lower symmetry was looked for, except any that an order of spins or orbitals brings, so the crystal may be unstable against one.", "The hull is built from a list of measured and predicted phases of these elements, in the same method. Most of those were relaxed by a learned potential and then loosely by DFT, which in a few left the potential's cell as it was.", "The energies of the metals with a U, and of O₂, F₂ and Cl₂, each have a shift that is fitted to measured formation enthalpies.", "The states at the Fermi level are averaged over about 0.1 eV.", "A label such as Ti1 counts that element's sites, in the structure's order.", "The formation energy is relative to Mn's fitted energy, Ti's fitted energy, black P (measured enthalpies usually start from red P or else from white P, which lies higher) and O₂'s fitted energy.", "r²SCAN+U can choose the wrong magnetic order, or give one to a crystal that really has none."], "caution": "Some of these results are doubtful; see the notes after them.", "values": {"formation_energy_eV_per_atom": -2.525, "energy_above_hull_meV_per_atom": 74, "band_gap_eV": 0.0, "states_at_fermi_level_per_eV_per_atom": 0.25, "unenhanced_sommerfeld_coefficient_mJ_per_K2_per_mol_of_atoms": 0.6, "density_g_per_cm3": 2.87, "volume_Å3_per_atom": 13.07, "magnetic_order": "ferromagnetic", "kind_of_order_is_decided_in_this_method": false, "net_moment_μB_per_formula_unit": 5.0, "dimensions_of_bonding": 3, "is_polar": true, "nearest_neighbours_Å": {"P–O": 1.51, "Mn–O": 1.86, "Ti–O": 1.91}, "neighbours": {"Mn": "6 O (3 at 1.86 and 3 at 1.90 Å) [MnO₆ octahedron]", "Ti1, Ti2 and Ti3": "6 O at 1.91 to 1.96 Å [TiO₆ octahedron, angles 85 to 95°]", "P1 and P2": "4 O at 1.51 to 1.54 Å", "O1, O2, O3, O5, O6 and O7": "1 P at 1.51 to 1.53 Å and 1 Ti at 1.91 to 1.96 Å (P–O–Ti 146 to 159°)", "O4 and O8": "1 P at 1.54 Å and 1 Mn at 1.86 to 1.90 Å (P–O–Mn 143°)"}, "lowest_mixture_of_other_formulas": [{"formula": "TiP2O7", "space_group": "P2_1/c", "share_of_atoms": 0.882, "formation_energy_eV_per_atom": -2.761, "structure_is_by_analogy": true}, {"formula": "MnO2", "space_group": "P4_2/mnm", "share_of_atoms": 0.088, "formation_energy_eV_per_atom": -1.836, "structure_is_from": "the Materials Project"}, {"formula": "O2", "share_of_atoms": 0.029}], "energy_above_that_mixture_meV_per_atom": 74}, "structure": {"cell": {"a": 8.403, "c": 21.808}, "sites": [["Mn", "3a", 0, 0, 0.0009], ["Ti", "3a", 0, 0, 0.2156], ["Ti", "3a", 0, 0, 0.4932], ["Ti", "3a", 0, 0, 0.7114], ["P", "9b", 0.0045, 0.281, 0.1028], ["P", "9b", 0.0092, 0.7167, 0.6041], ["O", "9b", -0.0165, 0.8023, 0.2645], ["O", "9b", 0.0204, 0.8219, 0.546], ["O", "9b", 0.0707, 0.2205, 0.7571], ["O", "9b", 0.0677, 0.2087, 0.0483], ["O", "9b", 0.1488, 0.4829, 0.1089], ["O", "9b", 0.1536, 0.4789, 0.8283], ["O", "9b", 0.1749, 0.7136, 0.3249], ["O", "9b", 0.2018, 0.7443, 0.6162]], "relaxed_in": "r²SCAN+U (U = 1.7 eV on Mn and 1.4 eV on Ti)", "before_relaxation": {"source": "a calculated one from the Alexandria database", "space_group": "R3", "cell": {"a": 8.55, "c": 22.104}, "sites": [["Mn", "3a", 0, 0, 0], ["Ti", "3a", 0, 0, 0.2141], ["Ti", "3a", 0, 0, 0.4947], ["Ti", "3a", 0, 0, 0.7114], ["P", "9b", 0.0037, 0.28, 0.1027], ["P", "9b", 0.0087, 0.7187, 0.6041], ["O", "9b", 0.0024, 0.8132, 0.2627], ["O", "9b", 0.0258, 0.8283, 0.5468], ["O", "9b", 0.0521, 0.212, 0.7575], ["O", "9b", 0.062, 0.2092, 0.0474], ["O", "9b", 0.1581, 0.4752, 0.1114], ["O", "9b", 0.163, 0.4751, 0.8269], ["O", "9b", 0.1711, 0.706, 0.3254], ["O", "9b", 0.193, 0.7302, 0.6134]]}}, "notes_on_the_results": {"notes": ["Through its 6 O, Mn shares corners with 6 P. Through its 6 O, each Ti shares corners with 6 P. Through its 4 O, each P shares corners with 1 Mn and 3 Ti.", "No other structure of this formula was found to lie lower.", "The magnetic order is undecided, since the lowest states are too close to rank with confidence.", "A distortion to a lower symmetry strains the crystal by up to 0.3% and shifts atoms by up to 0.08 Å, which is averaged out in the structure that is given. Before that averaging, Mn has 6 O (2 at 1.86, 2 at 1.88 and 2 at 1.91 Å).", "Occupations of the d shells' natural orbitals, out of 1 for each spin, with U = 1.7 eV on Mn and 1.4 eV on Ti: Mn, majority 0.99 × 3, 0.44, 0.43 and minority 0.31, 0.30, 0.14, 0.13 × 2; Ti1, 0.27, 0.26, 0.17 × 2, 0.16 in both spins; Ti2, 0.27 × 2, 0.17 × 2, 0.16 in both spins; Ti3, majority 0.27 × 2, 0.18, 0.17, 0.16 and minority 0.27, 0.26, 0.16 × 2, 0.15.", "The electrons with a U may settle in several states, and this is the lowest that a search found in this cell.", "Any gap is under 0.05 eV. Its Fermi level lies about 0.2 eV below a gap of about 1.9 eV, with 2 holes between them for every 34 atoms.", "The crystal comes out as a metal with its U, which suits insulators: a U favours moments, and an order of charges or orbitals that would open a gap can be missed."]}, "run_times": {"relaxation_and_ground_state": ["The learned potential PET-OMat, first guess at the structure, which DFT may not use (34 atoms): 10 s on 4 vCPUs (AMD EPYC).", "r²SCAN+U single point, 40 runs (spin-polarised): from 12 s (34 atoms, 3×3×3 k-mesh, light settings) to 15 min (136 atoms, 64 k-points) on 16 vCPUs (AMD EPYC), summing to 46 min.", "r²SCAN+U search for the lowest filling of the orbitals, 3 runs (34 atoms, spin-polarised, light settings): from 44 s (9 k-points) to 74 s (8 k-points) on 4 vCPUs (AMD EPYC), summing to 3.2 min.", "r²SCAN+U relaxation, 7 runs (spin-polarised): from 82 s (68 atoms, 49 k-points, 8 steps) to 23 min (136 atoms, 30 k-points, 13 steps) on 16 vCPUs (AMD EPYC), summing to 56 min.", "r²SCAN+U single point (34 atoms, 4×4×4 k-mesh, light settings): 25 s on 16 vCPUs (AMD EPYC).", "r²SCAN+U relaxation (34 atoms, 98 k-points, 10 steps): 6.0 min on 16 vCPUs (AMD EPYC).", "r²SCAN+U single point with band energies, 3 runs (34 atoms, 6×6×6 k-mesh, spin-polarised): from 2.6 min (bands at 52 k-points) to 3.6 min (bands at 261 k-points) on 16 vCPUs (AMD EPYC), summing to 9.0 min.", "Together these used 32 vCPU-hours."]}}